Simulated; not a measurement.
{"formula": "NaBC", "space_group": "P-6m2", "property": "effective masses", "method": {"name": "r²SCAN without spin–orbit coupling or phonons, as the bare bands' conductivity masses, averaged over each edge's carriers at 300 K", "program": "The DFT code and BoltzTraP2 26.3.1", "known_error": "In our tests against HSE06 with spin–orbit coupling, r²SCAN's mean masses were 8% off for the electrons of 12 semiconductors and 13% off for the holes of nine, which were mostly too light."}, "notes": ["A carrier's mass is the harmonic mean over directions.", "The distance to the next band is the least at one k-point, among the states within 0.1 eV of the edge."], "structure": {"cell": {"a": 2.806, "c": 4.164}, "sites": [["Na", "1a", 0, 0, 0], ["B", "1d", "1/3", "2/3", 0.5], ["C", "1f", "2/3", "1/3", 0.5]], "relaxed_in": "r²SCAN", "starting_structure": "a calculated one from the Alexandria database"}, "values": {"electron_mass_mₑ": 0.36, "electron_masses_by_direction_mₑ": {"in the ab plane": 0.27, "along c": 0.9}, "electron_density_of_states_mass_mₑ": 0.63, "effective_density_of_conduction_states_at_300_K_per_cm3": 1.3e+19, "conduction_bottom_at": "H", "distance_to_the_next_conduction_band_eV": "over 5", "hole_mass_mₑ": 0.38, "hole_masses_by_direction_mₑ": {"in the ab plane": 0.29, "along c": 0.96}, "hole_density_of_states_mass_mₑ": 0.68, "effective_density_of_valence_states_at_300_K_per_cm3": 1.4e+19, "valence_top_at": "K", "distance_to_the_next_valence_band_eV": "over 3"}, "ground_state": {"method": "r²SCAN", "program": "dft", "energy_above_hull_meV_per_atom": 27, "magnetic_order": "none"}, "notes_on_the_results": {"notes": ["Electrons, whose edge lies at H: 0.27 mₑ in the ab plane and 0.90 along c, with a harmonic mean of 0.36. Their density-of-states mass, with all bands and valleys, is 0.63 mₑ. At the edge's own wavevector, the next band lies 7.82 eV higher. Among the states within 0.1 eV of the edge, that vertical distance falls to about 7.81 eV.", "Holes, whose edge lies at K: 0.29 mₑ in the ab plane and 0.96 along c, with a harmonic mean of 0.38. Their density-of-states mass, with all bands and valleys, is 0.68 mₑ. At the edge's own wavevector, the next band lies over 3 eV lower. Among the states within 0.1 eV of the edge, that vertical distance falls to about 5.89 eV.", "The remaining notes are on the crystal's structure and ground state.", "At its size, the gap in r²SCAN is typically 20 to 40% too narrow, by our tests, and can be under half the real one."]}, "run_times": {"this_property": ["r²SCAN single point with band energies, 5 runs (3 atoms, 384 k-points): from 5 s (bands at 241 k-points) to 6 s (bands at 320 k-points) on 4 vCPUs (Intel Xeon), summing to 27 s.", "BoltzTraP2, band interpolation and Boltzmann transport (3 atoms, 3 bands, 601 irreducible k-points): 18 s on 4 vCPUs (Intel Xeon).", "Together these used 3.0 vCPU-minutes."]}}